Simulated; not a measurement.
{"formula": "MgZn3O4", "space_group": "Pmn2_1", "property": "barrier to an ion's migration", "of": {"ion": "Mg", "charge": 2, "mechanism": "vacancy", "path": "the easiest"}, "method": {"name": "r²SCAN in a supercell, on paths from nudged elastic bands in the learned potential PET-MAD", "program": "The DFT code, with UPET 0.3.1 and ASE 3.30 for the paths", "known_error": "For doubly charged ions in crystals without moments we have compared only four barriers with measurements, which plain r²SCAN missed by 0.1 to 0.3 eV, three of them too low; the highest of those barriers is about 2.7 eV."}, "notes": ["The barrier is the least energy, above the lowest form of one isolated vacancy, at which the hops that were found join into an endless path. The energy to make the vacancy, its binding to other defects, and zero-point motion are left out.", "The supercell has 64 atoms and repeats every 10.0 Å, with the crystal's lattice held. The vacancy is made by removing Mg²⁺, against a uniform background charge, so no polaron goes with it.", "The potential's own figures and the size corrections come from structures that the learned potential PET-MAD relaxed and DFT didn't. The potential was trained on r²SCAN, and has no notion of charge.", "Each energy has its own size correction, for the strain between the defect and its periodic copies, which the potential finds in a cell of 256 atoms. By a sum over point charges, the charge's interaction with its copies makes the barrier too high by about 1.8 eV divided by the static permittivity, which wasn't calculated.", "The search follows a limited number of forms and hops, and can miss a lower path.", "Fixed settings of the search for hops, unless a run says otherwise: BFGS relaxes the defect's forms to 0.015 eV/Å or for 150 steps, whichever comes first. Each hop is first relaxed halfway along, in up to 5 of the roomiest ways past the atoms in between. Only hops that may bear on a barrier, and a few more, get a band, by one of those ways. Another way gets one only if its middle lies below that band's top, so a lower way can be missed. A band starts with 5 to 9 images between its ends, and has springs of 1 eV/Å² and the improved tangent. FIRE moves it to 0.3 eV/Å or for 25 steps, and then, with its top image climbing and looser limits for the others, to 0.04 eV/Å or for 80 steps. A band that passes a resting place is split there. A top image that hasn't settled is then moved on its own, by BFGS. A hop is given up if its ends relax to other places, if over 0.12 eV/Å is left on its top image, or if an atom jumps over 2.2 Å between images. In a larger cell BFGS relaxes each form and saddle to 0.01 eV/Å or for 110 steps, with a saddle kept from moving along its unstable mode, or along its band if none is found. It counts as lost there if its fastest atom's distance to one of its 4 nearest neighbours changes by over 0.3 Å. Any band still running 120 minutes into the search is stopped, and so is any relaxation at 180 minutes.", "Fixed settings of the denser bands in PET-MAD: up to 12 hops that still have no saddle, and may decide the easiest path or the barrier that was asked for, get such bands from two starts, and keep the lower. Those have 7 to 35 images between their ends, whatever number the run has set, and springs of 5 eV/Å². FIRE moves them whole for up to 250 steps, and only then do their top images climb, by BFGS. They are given up 220 minutes into the search, and in this potential the search's other two limits on time are 180 minutes longer than usual.", "Fixed settings of DFT's correction of a hop: it takes up to 10 quasi-Newton steps, which start from the potential's force constants and move no atom over 0.2 Å. They end once the next is predicted to change the energy by under 0.02 eV, or 0.06 after the last that is allowed, and that change is added. A saddle whose first forces reach 0.15 eV/Å (rms) is also tested by a step off it, if any step is left.", "The remaining notes are on the crystal's structure and ground state.", "The gap of an oxide of Zn, Cd, In or tetravalent Sn in r²SCAN is often half the real one."], "caution": "Some of these results are doubtful; see the notes after them.", "values": {"barrier_by_its_own_sites_alone_eV": 2.81, "path_crosses_the_crystal": "in the ac plane", "hops_calculated_in_DFT": [{"between": "two Mg sites", "length_Å": 4.55, "saddle_above_the_lowest_form_eV": 2.81}], "neighbours_of_the_moving_ion": {"at_the_limiting_saddle": "2 O at 1.89 Å, 2 more O at 2.25 Å and 4 Zn at 2.55 to 2.70 Å", "nearest_other_atom_there": "O at 3.09 Å", "nearest_O_there_had_they_not_moved": "1.74 Å", "nearest_O_when_it_is_on_its_lattice_site": "4 at 1.97 Å"}, "size_correction_in_the_barrier_eV": -0.18, "by_the_learned_potential_alone": {"barrier_by_its_own_sites_alone_eV": 2.76, "energies_along_the_limiting_hop_without_size_correction_eV": [0.0, 0.49, 1.35, 1.78, 2.14, 2.72, 2.93, 2.32, 1.33, 0.6, 0.01], "limiting_hop_bows_by_Å": 0.5}}, "structure": {"cell": {"a": 6.486, "b": 5.617, "c": 5.187}, "sites": [["Mg", "2a", 0, 0.1659, 0], ["Zn", "2a", 0, 0.8307, 0.4997], ["Zn", "4b", 0.2499, 0.3342, 0.5], ["O", "2a", 0, 0.1657, 0.6195], ["O", "2a", 0, 0.8339, 0.1175], ["O", "4b", 0.2487, 0.3326, 0.1178]], "relaxed_in": "r²SCAN", "starting_structure": "a calculated one from the Alexandria database"}, "ground_state": {"method": "r²SCAN", "program": "dft", "energy_above_hull_meV_per_atom": 24, "magnetic_order": "none"}, "notes_on_the_results": {"notes": ["Only hops between Mg's own sites were tried, and the limiting one is 4.55 Å long, while Zn has like sites 3.20 Å from them. A path by way of those is probably lower, so this needn't be Mg's real barrier. In three zinc-blende alloys, an ion's barrier by such long hops was 1.7 to 2.3 times that by short ones, at a composition where it had most of the sites.", "For the vacancy, DFT's energy is that of a structure which the potential relaxed and DFT didn't, since DFT's forces on it were already small.", "On the potential's vacancy and saddle, r²SCAN found forces of 0.08 eV/Å (rms). Relaxing the saddle in r²SCAN moved atoms by up to 0.08 Å. That took 1 step for the saddle.", "Of 5 candidate hops, the potential has a finished band for each. With no correction for the cell's size, it has the limiting hop's top at 2.93 eV. The lowest hops that this calculation left to the potential are one of 6.49 Å along a, with its top at 4.80 eV by a path that bows 2.3 Å; one of 5.60 Å, at 5.01 eV; one of 5.19 Å along c, at 5.05 eV.", "Joining hops into one network in all three directions takes 5.44 eV, by a calculation that rests partly on structures which only the potential relaxed. The 5.44 eV is by Mg's own sites alone, and a path by way of Zn's is probably lower.", "In the supercell the potential has 2.93 eV for the saddle that limits its own easiest path, and on the same structures, with no atom moved, a second potential, PET-OMat, has 2.95 eV."]}, "run_times": {"this_property": ["The learned potential PET-MAD, relaxations and nudged elastic bands for a vacancy's hops, then single points of the smaller cell in PET-OMat (63 atoms, at least 5 paths, minima and saddles relaxed again with 255 atoms): 32 min on 16 vCPUs (Intel Xeon).", "The learned potential PET-MAD, finite-difference Hessian to precondition DFT's steps, 2 runs (63 atoms): 78 to 81 s each on 4 vCPUs (AMD EPYC).", "r²SCAN single point, 3 runs (63 atoms, 1 k-point, charged cell): 14 to 20 s each on 4 vCPUs (AMD EPYC), summing to 50 s.", "Together these used 8.7 vCPU-hours."]}}